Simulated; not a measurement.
{"formula": "Ba3SrTi4O12", "space_group": "I4mm", "property": "quasiparticle band gap", "method": {"name": "G₀W₀ from r²SCAN with the DFT code's correction for the incomplete basis, without phonons or spin–orbit coupling, but for the values that name the coupling", "program": "The DFT code, with the basis correction from", "known_error": "In our tests on 28 compounds of Ti, V or Cr, G₀W₀ from r²SCAN with the basis correction and the self-energy's diagonal alone missed 9 measured band gaps by 0.3 eV on average (by 6% in the median) and by 0.9 at worst, and was too wide in 7 and too narrow in 2. It lay from 0.27 eV below to 2.61 eV above the 19 measured optical gaps, which excitons can lower, and differed from them by 32% in the median. Spin–orbit coupling was included in 24 of those tests."}, "notes": ["Whether the gap is direct is left open, since the calculated cell is nearly 4 copies of a smaller one, whose bands it folds together.", "For the gap with spin–orbit coupling, each band edge is moved as the coupling moves it in r²SCAN.", "Excitons absorb light below this gap: by some tens of meV in a covalent semiconductor, by up to several tenths of an eV in an oxide, and by 1 to 4 eV where molecular ions or separate groups, such as NO₂⁻ or VO₄³⁻, hold them."], "values": {"band_gap_eV": 3.37, "gap_type": null, "least_direct_gap_eV": null, "numerical_error_eV": 0.25, "quasiparticle_weight_at_valence_top": 0.73, "quasiparticle_weight_at_conduction_bottom": 0.75, "gap_between_the_same_states_in_r²SCAN_eV": 2.24, "gap_between_the_same_states_with_bare_exchange_eV": 14.4, "band_gap_with_spin_orbit_eV": 3.37}, "structure": {"cell": {"a": 7.912, "c": 8.123}, "sites": [["Ba", "2a", 0, 0, 0], ["Ba", "4b", 0, 0.5, 0.0006], ["Sr", "2a", 0, 0, 0.5089], ["Ti", "8c", 0.2492, 0.2492, 0.2591], ["O", "8c", 0.2466, 0.2466, 0.4848], ["O", "8d", 0.2476, 0, 0.7399], ["O", "8d", 0.2492, 0, 0.2408]], "relaxed_in": "r²SCAN", "starting_structure": "an ordered model of a disordered alloy, made by putting other elements into a structure from the Materials Project or the Crystallography Open Database and relaxing it with the learned potential PET-OMat"}, "ground_state": {"method": "r²SCAN", "program": "dft", "energy_above_hull_meV_per_atom": 6, "band_gap_eV": 2.24, "magnetic_order": "none"}, "notes_on_the_results": {"notes": ["On 32 k-points, with the screening and the empty bands cut off at 100 eV, G₀W₀'s gap is an unconverged 3.40 eV between the final edge states. Extrapolating the mesh, from 8 and 32 points, changes that by 0.00 eV. The DFT code's own correction for the incomplete basis, taken from two further runs on that finer mesh, one without it and one with it and with the program's own choice of bands and screening cutoff, changes it by −0.03 eV. The numerical error is about ±0.25 eV, mostly from the basis. The basis's share of that error isn't measured for this crystal, but is taken as 40% of the correction, and at least 0.25 eV.", "The compact d levels of Ti converge very slowly with the basis in GW, so where they form a band edge, the gap rests on the DFT code's correction for that basis, and may be off by a few tenths of an eV. Its accuracy isn't established for Ti, where the error may be larger.", "Spin–orbit coupling changes r²SCAN's gap by under 0.02 eV.", "As is usual, this G₀W₀ takes only the self-energy's diagonal, and linearises the quasiparticle equation. The weights Z are from the runs without the basis correction.", "The DFT code gives the quasiparticle levels and their correction for the basis, and our own scripts extrapolate them in k-points and interpolate them onto a denser mesh of k-points."]}, "run_times": {"this_property": ["G₀W₀@r²SCAN quasiparticle energies with their ground state (20 atoms, 2×2×2 k-mesh, 657 bands, 100 eV screening cutoff): 28 s on 4 vCPUs (Intel Xeon).", "G₀W₀@r²SCAN quasiparticle energies with their ground state (20 atoms, 32 k-points, 657 bands, 100 eV screening cutoff): 49 s on 16 vCPUs (AMD EPYC).", "r²SCAN single point with band energies (20 atoms, 32 k-points, bands at 4 k-points): 13 s on 4 vCPUs (AMD EPYC).", "G₀W₀@r²SCAN quasiparticle energies without the basis correction, with their ground state (20 atoms, 32 k-points, 657 bands, 100 eV screening cutoff): 2.1 min on 4 vCPUs (Intel Xeon).", "G₀W₀@r²SCAN quasiparticle energies with the basis correction, with their ground state (20 atoms, 32 k-points, 454 bands, 100 eV screening cutoff): 2.5 min on 4 vCPUs (Intel Xeon).", "r²SCAN+SOC single point with band energies (20 atoms, 32 k-points, with a search for the band edges over many further k-points): 27 s on 16 vCPUs (AMD EPYC).", "Together these used 42 vCPU-minutes."]}}